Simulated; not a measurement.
{"formula": "Ca4In2Ga", "space_group": "R-3m", "property": "Bader charges", "method": {"name": "r²SCAN, with Bader's analysis of the density", "program": "our DFT code", "known_error": "In our tests on over 100 crystals, our DFT code's and VASP's mean charges of an element differed by 0.01 e in the median, and by about 0.3 e at most, in perchlorates, where our DFT code's match a calculation with all the electrons."}, "notes": ["A Bader charge is not an oxidation state: in a salt it's usually smaller, and in an alloy it also counts how the atoms share the space.", "Our own script averages the atoms' charges, and gives any maximum of the density on a bond between two like atoms of a non-metal or metalloid to those atoms.", "Electrons between the atoms, as in an electride, count as an atom's unless the density has a maximum there."], "values": {"mean_charges_e": {"Ca": 1.29, "In": -2.04, "Ga": -1.1}, "mean_basin_volumes_Å3": {"Ca": 17.3, "In": 56.3, "Ga": 34.2}}, "structure": {"cell": {"a": 5.327, "c": 26.39}, "sites": [["Ca", "6c", 0, 0, 0.1236], ["Ca", "6c", 0, 0, 0.3735], ["In", "6c", 0, 0, 0.2509], ["Ga", "3a", 0, 0, 0]], "relaxed_in": "r²SCAN", "starting_structure": "a calculated one from the Alexandria database"}, "ground_state": {"method": "r²SCAN", "program": "our DFT code", "energy_above_hull_meV_per_atom": 93, "magnetic_order": "none"}, "run_times": {"this_property": ["Our DFT code, r²SCAN single point with Bader charges (7 atoms, 500 k-points): 22 s on 4 vCPUs (Intel Xeon)."]}}